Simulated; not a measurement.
{"formula": "RbKTiO3", "space_group": "P2_1/m", "property": "Bader charges", "method": {"name": "r²SCAN, with Bader's analysis of the density", "program": "our DFT code", "known_error": "In our tests on over 100 crystals, our DFT code's and VASP's mean charges of an element differed by 0.01 e in the median, and by about 0.3 e at most, in perchlorates, where our DFT code's match a calculation with all the electrons."}, "notes": ["Sites are numbered by element in the order of the structure's list, and are given only where an element's atoms differ by 0.05 e or more.", "A Bader charge is not an oxidation state: in a salt it's usually smaller, and in an alloy it also counts how the atoms share the space.", "Our own script averages the atoms' charges, and gives any maximum of the density on a bond between two like atoms of a non-metal or metalloid to those atoms.", "The remaining notes are on the crystal's structure and ground state.", "In a wide-gap oxide of Ti, V, Nb, Ta, Mo or W, the gap in r²SCAN is typically 0 to 15% below the measured edge of absorption, by our tests."], "structure": {"cell": {"a": 6.155, "b": 5.481, "c": 6.333, "beta": 110.9}, "sites": [["Rb", "2e", 0.1939, 0.25, 0.0108], ["K", "2e", 0.5208, 0.25, 0.6849], ["Ti", "2e", 0.9224, 0.25, 0.4123], ["O", "2e", 0.6979, 0.25, 0.145], ["O", "4f", 0.1458, 0.0006, 0.4015]], "relaxed_in": "r²SCAN", "starting_structure": "a calculated one from the Alexandria database"}, "values": {"mean_charges_e": {"Rb": 0.84, "K": 0.84, "Ti": 2.21, "O": -1.3}, "charges_of_unlike_sites_e": {"O1": -1.26, "O2": -1.32}, "mean_basin_volumes_Å3": {"Rb": 24.1, "K": 18.8, "Ti": 7.7, "O": 16.4}}, "ground_state": {"method": "r²SCAN", "program": "our DFT code", "energy_above_hull_meV_per_atom": 0, "magnetic_order": "none"}, "run_times": {"this_property": ["Our DFT code, r²SCAN single point with Bader charges (12 atoms, 200 k-points): 28 s on 4 vCPUs (Intel Xeon)."]}}